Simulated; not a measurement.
{"formula": "Y2Rh5SnB2", "space_group": "P4/mbm", "property": "plasma frequency and Fermi velocity", "method": {"name": "r²SCAN", "program": "The DFT code and BoltzTraP2 26.3.1", "known_error": "In our tests on 28 metals, its plasma frequencies missed the measured ones by 13% in the median and were mostly too high, most of all in the magnets Fe and FeSn, at 1.7 and 2.6 times the measured."}, "notes": ["BoltzTraP2 interpolated the bands from 200 irreducible k-points. The sums over the Fermi surface are at 300 K, without spin–orbit coupling. The plasma frequency is Drude's, unscreened. All electrons are taken to have one mean free path λ, which isn't calculated. Correlations that make electrons heavier are left out."], "caution": "Some of these results are doubtful; see the notes after them.", "structure": {"cell": {"a": 9.511, "c": 3.267}, "sites": [["Y", "4g", 0.1757, 0.6757, 0], ["Rh", "2c", 0, 0.5, 0.5], ["Rh", "8j", 0.0707, 0.2252, 0.5], ["Sn", "2a", 0, 0, 0], ["B", "4g", 0.3797, 0.8797, 0]], "relaxed_in": "r²SCAN", "starting_structure": "a calculated one from the Alexandria database"}, "values": {"plasma_frequency_eV": 3.29, "rms_fermi_velocity_1e5_m_per_s": 5.73, "resistivity_times_mean_free_path_1e-16_ohm_m2": 26.8, "lowest_plasma_frequency_eV": 1.36, "highest_plasma_frequency_eV": 5.37, "resistivity_times_mean_free_path_along_best_axis_1e-16_ohm_m2": 10.3, "resistivity_times_mean_free_path_along_worst_axis_1e-16_ohm_m2": 132}, "ground_state": {"method": "r²SCAN", "program": "dft", "energy_above_hull_meV_per_atom": 0, "magnetic_order": "none"}, "notes_on_the_results": {"notes": ["The plasma frequency is 1.36 eV in the ab plane and 5.37 along c, with a root mean square of 3.29. On their own k-mesh, these sums have 0.19 states per eV and atom at the Fermi level.", "The resistivity times λ is 132 × 10⁻¹⁶ Ω m² in the ab plane and 10.3 along c, with a harmonic mean of 26.8.", "Its free electrons move almost only along one direction. Such a metal often opens a gap by a Peierls distortion, which needs a larger cell or less symmetry than the relaxation allows."]}, "run_times": {"this_property": ["r²SCAN single point with band energies, 5 runs (20 atoms, 144 k-points): from 13 s (bands at 90 k-points) to 37 s (bands at 320 k-points) on 16 vCPUs (AMD EPYC), summing to 2.1 min.", "BoltzTraP2, band interpolation and Boltzmann transport, 3 runs (20 atoms, 11 bands): from 3 s (90 irreducible k-points) to 4 s (40 irreducible k-points) on 4 vCPUs (AMD EPYC), summing to 10 s.", "Together these used 34 vCPU-minutes."]}}